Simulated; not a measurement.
{"formula": "Cs2Ba3Cu2Sb2S10", "space_group": "C2/m", "property": "lattice thermal conductivity", "of": {"temperature_K": 300}, "method": {"name": "the phonons' Boltzmann equation with three-phonon, four-phonon and isotope scattering, and wave-like tunnelling between branches, on forces from r²SCAN+rVV10", "program": "The DFT code, phono3py 4.13 and FourPhonon 1.3, with our own scripts for the force constants", "known_error": "In our tests near 300 K, some in PBEsol, crystals that were too anharmonic for this method or had imaginary modes came out at 0.3 to 4 times the measured value."}, "notes": ["The crystal is taken as perfectly ordered, and any mixing of its elements on one kind of site, as in a solid solution, would usually lower the conductivity, and greatly if their masses differ widely.", "An element's sites are numbered in the order in which the structure lists them.", "Wavevectors q are in the reciprocal axes of the conventional cell.", "The values leave out spin–orbit coupling.", "The remaining notes are on the crystal's structure and ground state.", "r²SCAN+rVV10 puts Cu's and Ag's filled d levels too high, so such a compound's gap is typically 0.6 to 1.1 eV too narrow, and can close."], "caution": "Some of these results are doubtful; see the notes after them.", "values": {"conductivity_W_per_m_K": null}, "structure": {"cell": {"a": 16.109, "b": 7.41, "c": 9.362, "beta": 116.67}, "sites": [["Cs", "4i", 0.2888, 0, 0.0665], ["Ba", "2a", 0, 0, 0], ["Ba", "4i", 0.1655, 0, 0.5117], ["Cu", "4h", 0, 0.2923, 0.5], ["Sb", "4i", 0.4336, 0, 0.7772], ["S", "4i", 0.3844, 0, 0.4906], ["S", "8j", 0.063, 0.1448, 0.7359], ["S", "8j", 0.1677, 0.2554, 0.2267]], "relaxed_in": "r²SCAN+rVV10", "starting_structure": "a calculated one from the Open Quantum Materials Database"}, "ground_state": {"method": "r²SCAN+rVV10", "program": "dft", "energy_above_hull_meV_per_atom": 0, "magnetic_order": "none"}, "notes_on_the_results": {"notes": ["The conductivity isn't settled, since at 300 K the calculated widths of its phonons are on average 9.3% of their frequencies, and we trust this perturbation theory only up to 8%. Without four-phonon scattering, whose calculated rates are unsure once they are so high, the mean width would be 4.5%. The fitted force constants give no imaginary phonon.", "The solution itself came to 0.55 W/(m K), as a mean over directions. That and the figures below may be far off, and count as no values. In our tests, crystals that were too anharmonic mostly came out at 0.4 to 0.9 times their measured conductivities, but CuI at 4 times. The force constants were fitted to the forces in 74 randomly displaced supercells, with Born charges found by perturbation theory with r²SCAN.", "By direction, the solution came to 0.51 W/(m K) along a, 0.63 along b and 0.56 along c, and its principal values are 0.43, 0.58 and 0.63. The lowest lies 20° from the normal to b and c.", "The heat capacity is 1.48 MJ/(m³ K). In displacements as large as classical thermal motion's, the cubic forces are 23% of the harmonic ones. The strongest bonds set that figure, which says little of a loosely held atom. Over all the modes, most of which carry little heat, the phonons' widths are on average 9.3% of their frequencies, and would be 4.5% without four-phonon scattering. Four-phonon collisions make 28% of the scattering of those that carry the heat.", "Half of the heat is carried by phonons below 26 cm⁻¹, and nine tenths below 73, in a spectrum that reaches 426 and whose widest gap runs from 358 to 419. Half is carried by free paths of over 16 nm, in modes that hold 0.33% of the heat capacity. Half is carried by phonons that are faster than 1.9 km/s, and half by those that live longer than 7.9 ps. These medians follow whichever modes still carry the heat, so more scattering can raise them.", "By frequency, in steps of 20 cm⁻¹ from zero, the shares of the heat are 30, 47, 9, 5, 2, 1 and 1%, with 5% above 140. By branch, counted from the lowest at each wavevector, the first 6 carry 17, 34, 29, 3, 1 and 2%, and the other 51 together 15%.", "These are the 8 modes with the largest shares of the heat on this mesh of 378 wavevectors, each with its number of equivalent wavevectors, its frequency, speed and lifetime, and their joint share: branch 3 at q = (0, 1/9, 0), ×2, 18 cm⁻¹, 3.4 km/s, 28 ps, 5.7%; branch 3 at q = (0, 0, 1/7), ×2, 21 cm⁻¹, 3.7 km/s, 19 ps, 5.3%; branch 3 at q = (0, 1/9, 1/7), ×4, 28 cm⁻¹, 3.5 km/s, 9.4 ps, 4.1%; branch 3 at q = (1/3, 0, −1/7), ×2, 26 cm⁻¹, 3.5 km/s, 12 ps, 3.7%; branch 2 at q = (0, 1/9, 0), ×2, 11 cm⁻¹, 2.2 km/s, 41 ps, 3.5%; branch 3 at q = (1/3, 0, 0), ×2, 25 cm⁻¹, 3.1 km/s, 11 ps, 2.6%; branch 3 at q = (1/3, 1/9, −1/7), ×4, 31 cm⁻¹, 3.1 km/s, 5.6 ps, 2.2%; branch 2 at q = (1/3, 0, 0), ×2, 15 cm⁻¹, 1.9 km/s, 25 ps, 2.2%. The modes nearest Γ also stand for the longer waves that the mesh misses, so their shares, and those of the lowest frequencies, depend on the mesh. The four-phonon rates are sampled at random, so the lifetime and share of a mode that is scattered mostly that way can be far off.", "It would be 35% higher without four-phonon scattering, the same with one isotope of each element, and the same by relaxation times. Tunnelling between modes gives 33% of it, or 0.18 W/(m K), which is left out of the shares of the heat above. Our own correction for the longest sound waves, which phono3py's mesh samples poorly, gives 12% of the conductivity. In grains of 100 nm, whose walls scatter every phonon, it is 0.47 W/(m K), or 85% as much. That includes 0.18 W/(m K) of tunnelling, which was calculated again with the walls' scattering added to the modes' widths. Of the heat in those grains, tunnelling aside, half is carried below 28 cm⁻¹ and nine tenths below 85, and the lowest three branches carry 75%. With tunnelling, the conductivity within such a grain is 0.45 W/(m K) along a, 0.54 along b and 0.48 along c. Tunnelling isn't calculated again for the mean values without four-phonon scattering and with one isotope of each element, but is held at 0.18 W/(m K).", "By the fitted force constants, the lowest optical mode at Γ is 44 cm⁻¹, with 64% of its kinetic energy on Ba (64% on Ba2), 19% on Cu and 12% on S; and the lowest mode of the waves that double the cell, at q = (1, 0, 1/2), is 26 cm⁻¹, moving the atoms mostly along b, with 78% of its kinetic energy on Ba (72% on Ba2), 11% on S and 11% on Cu. Under 40 cm⁻¹ the fit can be off by tens of cm⁻¹, and can hide a weak instability. A mode can be low because its atoms are heavy, so these shares needn't show which atom is held most loosely.", "At 300 K its phonons are strongly damped. Heat then also shifts their frequencies, which is left out, and can change the value by a third or more.", "A separate calculation of its harmonic spectrum, by frozen waves, found no imaginary mode at its own wavevectors."]}, "run_times": {"this_property": ["Drawing of randomly displaced supercells: 2 s on 4 vCPUs (AMD EPYC).", "r²SCAN+rVV10 single point, 78 runs: from 11 s (57 atoms, 4 k-points) to 48 s (95 atoms, 9 k-points) on 16 vCPUs, summing to 30 min.", "r²SCAN DFPT permittivity and Born charges with their ground state (19 atoms, 36 k-points, further k-points of its own for the field's response): 53 s on 16 vCPUs (AMD EPYC).", "phono3py and FourPhonon, phonon Boltzmann transport with three-phonon scattering and randomly sampled four-phonon processes, after a fit of force constants to given forces (19 atoms, 378 three-phonon q-points): 10 min on 16 vCPUs (AMD EPYC).", "Together these used 11 vCPU-hours."]}}